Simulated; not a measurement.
{"property": "capture of carriers at a defect's level", "host": "wurtzite AlN", "formula": "AlN", "space_group": "P6_3mc", "defect": "Ge on a site of Al next to S on a site of N", "symbol": "Ge_Al–S_N", "level": "(0/-1)", "series": ["Capture at the levels of Ge_Al–S_N in wurtzite AlN", "Capture at the (0/-1) level of Ge_Al in wurtzite AlN, alone and with a neighbouring defect", "Capture at the (0/-1) level of S_N in wurtzite AlN, alone and with a neighbouring defect"], "method": "Every value is calculated by DFT, and not measured, in our plane-wave PAW DFT code. Each is under its method's name: the screened hybrid HSE06; DD-r²SCAN, which is r²SCAN with a share of 1/ε∞ = 0.236 of unscreened exact exchange; the middle-range hybrid HISS; or plain r²SCAN, whose gap is too narrow. The cell has 160 sites, on r²SCAN's lattice, with one mean-value k-point and smooth cutoffs centred on 480 eV (HSE06 and HISS) and 510 eV (DD-r²SCAN and r²SCAN). Each charge's start came from a search of many sites, shapes and spins in r²SCAN and HSE06, on an earlier build. HSE06 relaxed those starts. To find two states that a downhill path joins, one charge's structure is then given the other charge and relaxed. Each method relaxed both states at those spins, and followed each along the line through the minima, with closed shells kept unpolarised. Lower electronic states were searched for at both minima's structures, and not at the other points. The points take a looser SCF tolerance than the default, which moved a test's energy by under 0.2 meV. Where the carrier leaves its orbital on the defect, the difference of the two curves is extended as a straight line. Levels have Kumagai and Oba's correction (Phys. Rev. B 89, 195205), and count from that method's own band edges. The ions beyond the cell are added, as a second vibration that a point charge displaces, to the relaxation energies, Huang–Rhys factors, light, barriers and cross-sections. Cross-sections follow Alkauskas, Yan and Van de Walle (Phys. Rev. B 90, 075202), on each method's anharmonic curves. All take HSE06's electron–phonon coupling with the bands within 26 meV of the edge, uncorrected for the cell's charge, and a point charge's Sommerfeld factor at HSE06's harmonic mean mass. That analysis is by our own code. There is no spin–orbit coupling, dispersion term, vibrational entropy or narrowing of the gap by vibrations.", "lab_check": {"result": "This kind missed most of the marks that were set before it was compared with measurements. Only its levels passed. The figures are HSE06's, mostly for Si, Ge and GaN, and no gate oxide or silicon nitride was checked.", "levels": "Passed in HSE06 and DD-r²SCAN, and missed in the other two. 55 of 57 were found, and missed by 0.13 eV on average (10% of the gap), and by up to 0.67. DD-r²SCAN's missed by 0.13, HISS's by 0.18 and r²SCAN's by 0.28. Differences within a host missed by 0.14 eV, which is 90% of their mean size, though those over 0.2 eV had the right sign in 93% of pairs. The only three in oxides (Ga₂O₃ and ZnO) were all about 0.4 eV too shallow (34 to 71% of their depth). HSE06's gaps of GaN and AlN are 8% too narrow, and the other hybrids' 5 to 16% too wide. Oxides' gaps may be further off.", "relaxation_energies": "Missed. 20 were too large by 0.17 eV on average (53% of the measured mean), as an offset and not a factor, and the other hybrids' were larger still. In GaN about 0.07 eV of that comes from how the measured ones are defined. Changes within a host were good to 28%, and those over 0.1 eV had the right sign in 96% of pairs. Ten phonon energies were 37% too low, largely as they leave out the ions beyond the cell.", "light": "Missed. All 16 energies were too low, by 0.45 eV on average (17%; DD-r²SCAN's missed by 12% and HISS's by 11%) and by up to 1.3 in ZnO, though changes over 0.2 eV within a host all had the right sign. Ten widths in GaN were within 11% on average, but their order was unreliable.", "cross_sections": "Missed badly. 30 of 44 got a value. The 16 that release under three times their relaxation energy were off by a median factor of 10, and by up to 10⁵. The other 14 were off by a median factor of about 6,000, and by up to 10¹⁰ or more, nearly all too low, as were all 7 at attractive centres.", "barriers": "Missed. The cross-sections' own had a value for only 11, which missed by 0.02 eV on average, or as much as their size. Of the 16 classical barriers on the curves, 8 were under 0.1 eV, and the rest were 0.12 to 2.3 eV. So a high barrier or a small cross-section here doesn't show that the real capture is slow."}, "known_error": "A random sample, of 69 levels of 25 defects, was repeated in HSE06 in a cell about twice as large, at one k-point. In gaps over 2 eV the levels moved by 0.3% of the gap on average, the relaxation energies by 1.5% of their mean and the barriers by 5% of theirs. In narrower gaps those were 1.3%, 7% and 27%, the last mostly in a few cases. Cross-sections typically moved under twofold, but at worst by over 10⁵ (in Ge). By the later, fuller set of those repeats, about one in nine distances between the minima, and one in seven Huang–Rhys factors, moved by 10% or more. Searching 26 crossings in all coordinates changed their barriers by about 20% of their mean, and lowered 5 by over 0.1 eV. In a small cell, VASP's HSE06 repeated 172 sums of the two relaxation energies to 0.3% of their mean in the wider gaps, and to 0.5% in the narrower. In one more it ended in another electronic state, and was 55% higher. A barrier that rests on an extended curve is rough. Searching 61 defects again, with three times the random moves, found a lower state at 7 of their 183 stable charges (4%).", "definitions": "Q is the mass-weighted distance along the straight line from the higher charge's minimum (x = 0) to the lower's (x = 1). A charge's relaxation energy is its energy at the other's structure above its own minimum. Its phonon energy is from the cell's curvature along Q about that minimum, and its Huang–Rhys factor counts the phonons in its relaxation. A barrier on the curves is the least classical energy at which the two states meet, with the carrier at its band's edge. Tunnelling or a crossing off the line can make a real activation energy far lower, and a repulsive centre's field adds to it. Marcus's is (released − λ)²/4λ, for the mean relaxation energy λ, where the two are within twofold. A capture is inverted if it releases more than the final charge's relaxation energy. Light's energies are vertical ones, between the level and that band's edge. They're given where they lie in the gap and both charges keep the carrier on the defect, and don't show that it glows. A width is at half height, for a Gaussian. It takes one vibration along the line for all those in the cell, and so is narrower than they would give wherever soft and stiff ones both take part. A cross-section is for direct capture by many phonons alone, into one final structure, and is the coefficient over √(3kT/m), with the density-of-states mass. It leaves out capture through excited or hydrogen-like states, other vibrations, Auger capture and light, so a real one can be far larger. The carrier is taken to be in its band, though many oxides trap holes by themselves. A host's atom between the sites, with an empty site beside it, has sometimes just swung aside by about 1 Å, with its bonds whole. A small v is a vacancy.", "notes_with_values_in_HSE06_unless_they_name_another_method": ["Some of these results are doubtful; see the notes after them."], "band_gap_eV": {"HSE06": 5.59, "DD-r²SCAN": 6.65, "HISS": 6.62, "r²SCAN": 4.91}, "level_above_valence_band_eV": {"HSE06": 5.27, "DD-r²SCAN": 5.79, "HISS": 5.82, "r²SCAN": 4.66}, "distance_between_the_minima_u½Å": {"HSE06": 3.53, "DD-r²SCAN": 3.61, "HISS": 3.77, "r²SCAN": 3.32}, "longest_move_of_an_atom_Å": {"HSE06": 0.66, "DD-r²SCAN": 0.68, "HISS": 0.71, "r²SCAN": 0.62}, "part_of_each_relaxation_energy_from_ions_beyond_the_cell_eV": 0.2, "states": [{"charge": 0, "net_spin_μB": 0, "structure_in_HSE06": "One Ge lies 0.80 Å from a 4-fold site of Al, with 3 N at 1.98 Å, 2 Al at 2.46 to 2.47 Å and 1 S at 2.49 Å. One S lies on a 4-fold site of N, with 3 Al at 2.22 to 2.25 Å and 1 Ge at 2.49 Å. Those two atoms are 2.49 Å apart.", "relaxation_energy_eV": {"HSE06": 0.97, "DD-r²SCAN": 1.05, "HISS": 1.06, "r²SCAN": 0.95}, "phonon_energy_meV": {"HSE06": 42, "DD-r²SCAN": 45, "HISS": 46, "r²SCAN": 41}, "Huang_Rhys_factor": {"HSE06": 20.0, "DD-r²SCAN": 21.0, "HISS": 20.0, "r²SCAN": 20.0}}, {"charge": -1, "net_spin_μB": 1, "structure_in_HSE06": "One Ge lies 0.66 Å from a 4-fold site of Al, with 3 N at 2.00 to 2.58 Å, 1 S at 2.52 Å and 2 Al at 2.58 Å. One S lies on a 4-fold site of N, with 3 Al at 2.18 to 2.20 Å and 1 Ge at 2.52 Å. Those two atoms are 2.52 Å apart. Of the host's other atoms, these have drawn together: N–Al from 3.08 to 2.03 Å.", "relaxation_energy_eV": {"HSE06": 0.88, "DD-r²SCAN": 1.05, "HISS": 1.14, "r²SCAN": 0.81}, "phonon_energy_meV": {"HSE06": 43, "DD-r²SCAN": 46, "HISS": 47, "r²SCAN": 42}, "Huang_Rhys_factor": {"HSE06": 17.0, "DD-r²SCAN": 20.0, "HISS": 22.0, "r²SCAN": 16.0}}], "electron_capture": {"reaction": "Ge_Al–S_N(0) + e⁻ → Ge_Al–S_N(-1)", "centre": "neutral", "energy_released_eV": {"HSE06": 0.33, "DD-r²SCAN": 0.86, "HISS": 0.8, "r²SCAN": 0.25}, "barrier_on_the_curves_eV": {"DD-r²SCAN": 0.02, "HISS": 0.06}, "Marcus's_barrier_eV": {"HSE06": 0.1, "DD-r²SCAN": 0.01, "HISS": 0.02, "r²SCAN": 0.11}, "absorbed_light_that_frees_the_carrier_eV": {"HSE06": 1.29, "DD-r²SCAN": 1.91, "HISS": 1.86, "r²SCAN": 1.2}, "doubts_on_the_cross_section": "With the coupling at Ge_Al–S_N(0) instead, HSE06 gives 1.2e-16 cm².", "direct_multiphonon_cross_section_at_300_K_cm²": {"HSE06": 1.5e-18, "DD-r²SCAN": 3.4e-16, "HISS": 1.1e-16, "r²SCAN": 9.6e-19}, "its_range_among_the_hybrids_in_decades": 2.4, "in_HSE06": {"coupling_eV_per_u½Å": 0.0049, "coupling_taken_at": "Ge_Al–S_N(-1)", "Sommerfeld_factor_at_300_K": 1.0, "coefficient_at_300_K_cm³_per_s": 3.3e-11, "cross_section_cm²": {"150 K": 8.3e-20, "450 K": 5.3e-18}, "its_activation_energy_near_300_K_eV": 0.09}}, "hole_capture": {"reaction": "Ge_Al–S_N(-1) + h⁺ → Ge_Al–S_N(0)", "centre": "attractive", "energy_released_eV": {"HSE06": 5.27, "DD-r²SCAN": 5.79, "HISS": 5.82, "r²SCAN": 4.66}, "barrier_on_the_curves_eV": {"HSE06": "over 2.5", "DD-r²SCAN": "over 2.5", "HISS": "over 2.5", "r²SCAN": "over 2.5"}, "Marcus's_barrier_eV": {"HSE06": "over 2.5", "DD-r²SCAN": "over 2.5", "HISS": "over 2.5", "r²SCAN": "over 2.5"}, "emitted_light_eV": {"HSE06": 4.3, "DD-r²SCAN": 4.74, "HISS": 4.76, "r²SCAN": 3.71}, "its_width_at_0_K_eV": {"HSE06": 0.39, "DD-r²SCAN": 0.39, "HISS": 0.38, "r²SCAN": 0.4}, "doubts_on_the_cross_section": "In HSE06 the capture releases over three times its relaxation energy, where one vibration gives far too little, and other routes usually take over. An attractive centre often captures much faster through its hydrogen-like states.", "direct_multiphonon_cross_section_at_300_K_cm²": {"HSE06": "under 1e-24", "DD-r²SCAN": "under 1e-24", "HISS": "under 1e-24", "r²SCAN": "under 1e-24"}, "in_HSE06": {"coupling_eV_per_u½Å": 0.052, "coupling_taken_at": "Ge_Al–S_N(0)", "Sommerfeld_factor_at_300_K": 16.0}}, "agreement_between_methods": {"the_level_lies": {"in the gap's upper half": "HSE06, DD-r²SCAN, HISS and r²SCAN"}, "the_lower_barrier_on_the_curves_is": {"the electron's": "HSE06, DD-r²SCAN, HISS and r²SCAN"}, "the_electron's_capture_is": {"not inverted": "HSE06, DD-r²SCAN, HISS and r²SCAN"}, "the_hole's_capture_is": {"inverted": "HSE06, DD-r²SCAN, HISS and r²SCAN"}, "range_of_λ_among_the_hybrids_as_percent_of_its_mean": 17}, "atoms_in_HSE06": {"orbital_that_takes_the_carrier": "By Löwdin's projections at x = 0.5 and one k-point, which can make like atoms differ, it has 46% on Ge1 (mostly p), 8% on S1 (mostly p) and 6% on N2 (mostly p), and 4% on the half of the atoms that is furthest from the defect.", "bonds_and_near_distances_that_change_most_Å_from_0_to_-1": ["N2–Al7 2.902 → 2.026", "N2–Ge1 1.979 → 2.576", "Al7–N5 1.905 → 2.062", "Al4–Ge1 2.464 → 2.579", "Al5–Ge1 2.470 → 2.582", "N2–Al6 1.899 → 1.836"], "columns": "atom | place at x = 0, in Å from the defect's middle | move to x = 1, in Å | moments at x = 0 and 1, in μB | Bader charges likewise", "nearest_atoms": ["Ge1 | -1.02 -0.59 0.41 | 0.12 0.06 -0.01 | 0.00 0.36 | 0.92 0.49", "S1 | 1.02 0.59 -0.41 | 0.11 0.07 -0.09 | 0.00 0.13 | -1.59 -1.64", "N1 | -0.30 -2.16 -0.56 | -0.07 -0.01 -0.05 | 0.00 0.02 | -2.24 -2.28", "N2 | -0.35 -0.20 2.23 | 0.01 0.01 0.66 | 0.00 0.03 | -2.25 -2.44", "N3 | -2.02 0.82 -0.56 | -0.03 -0.06 -0.04 | 0.00 0.02 | -2.24 -2.28", "Al1 | 1.17 2.70 0.24 | 0.01 0.00 0.01 | 0.00 0.01 | 2.46 2.46", "Al2 | 2.93 -0.34 0.24 | 0.00 0.01 0.01 | 0.00 0.01 | 2.46 2.46", "Al3 | 1.16 0.67 -2.65 | 0.02 0.01 -0.04 | 0.00 0.03 | 2.47 2.47", "Al4 | -3.45 -0.26 0.17 | 0.00 0.01 0.00 | 0.00 0.06 | 2.48 2.47", "Al5 | -1.96 -2.86 0.17 | 0.01 -0.01 0.00 | 0.00 0.06 | 2.48 2.47", "Al6 | -1.95 0.70 2.71 | 0.00 -0.02 0.06 | 0.00 0.01 | 2.48 2.48", "Al7 | -0.36 -0.21 5.13 | 0.00 0.00 -0.22 | 0.00 0.00 | 2.48 2.50", "N4 | 1.20 0.70 4.56 | 0.10 0.06 0.11 | 0.00 0.00 | -2.48 -2.48", "N5 | -0.36 -0.22 7.04 | 0.00 0.00 -0.06 | 0.00 0.00 | -2.48 -2.47"]}, "curves_in_HSE06": {"columns": "x | Q in u½Å | the cell's energy in eV above its own minimum, of Ge_Al–S_N(0) | of Ge_Al–S_N(-1). Brackets mark a point that the curve leaves out, as one charge's electrons are changing their state there or before it, and a dash one that wasn't obtained.", "points": ["-0.73 | -2.57 | 2.642 | –", "-0.57 | -2.02 | 1.440 | –", "-0.41 | -1.44 | 0.635 | (1.660)", "-0.27 | -0.95 | 0.247 | (1.195)", "0.00 | 0.00 | 0.000 | 0.677", "0.17 | 0.59 | 0.059 | 0.506", "0.33 | 1.18 | 0.193 | 0.382", "0.50 | 1.76 | 0.347 | 0.269", "0.67 | 2.35 | 0.489 | 0.156", "0.83 | 2.94 | 0.617 | 0.052", "1.00 | 3.53 | 0.768 | 0.000", "1.30 | 4.57 | 1.431 | 0.379", "1.36 | 4.79 | 1.720 | 0.619", "1.49 | 5.24 | 2.658 | 1.464", "1.59 | 5.62 | 3.950 | 2.687"]}, "host_crystal": {"primitive_cell_Å": ["3.1071 0.0000 0.0000", "-1.5536 2.6908 0.0000", "0.0000 0.0000 4.9789"], "supercell_matrix": [[-4, 0, 0], [1, -2, 2], [2, 5, 0]], "nearest_image_Å": 12.4, "means_over_directions_in_r²SCAN": {"optical_permittivity": 4.24, "static_permittivity": 8.23, "mean_longitudinal_optical_phonon_meV": 113}, "masses_of_one_band_and_valley_in_HSE06": {"electron": {"density_of_states": 0.3, "harmonic_mean": 0.3}, "hole": {"density_of_states": 1.6, "harmonic_mean": 0.64}}}, "notes_on_the_results": {"notes_with_values_in_HSE06_unless_they_name_another_method": ["When the lowest Ge_Al–S_N(-1) was given a hole, it relaxed to a state 0.15 eV above the lowest Ge_Al–S_N(0).", "In HSE06, DD-r²SCAN, HISS and r²SCAN an atom moves by over 0.6 Å, so one straight vibration describes the change only roughly."]}, "run_times": ["HSE06 relaxation and search for lower electronic states in our DFT code, 4 runs (160 atoms): 18 to 25 s each on one H100.", "HSE06 in our DFT code: both charges' relaxations, the points of both curves, and the searches for lower electronic states (160 atoms): 128 s on one H100.", "HSE06 relaxation of the perfect supercell, and band edges in the primitive cell, in our DFT code (160 atoms): 16 s on one H200.", "HSE06 electron–phonon couplings with the band edges in our DFT code (160 atoms): 76 s on one H100.", "DD-r²SCAN in our DFT code: both charges' relaxations, the points of both curves, and the searches for lower electronic states (160 atoms): 177 s on one H100.", "DD-r²SCAN relaxation of the perfect supercell, and band edges in the primitive cell, in our DFT code (160 atoms): 17 s on one H200.", "HISS in our DFT code: both charges' relaxations, the points of both curves, and the searches for lower electronic states (160 atoms): 176 s on one H100.", "HISS relaxation of the perfect supercell, and band edges in the primitive cell, in our DFT code (160 atoms): 34 s on one H200.", "r²SCAN in our DFT code: both charges' relaxations, the points of both curves, and the searches for lower electronic states (160 atoms): 626 s on 32 vCPUs (AMD EPYC 9755).", "r²SCAN relaxation of the perfect supercell, and band edges in the primitive cell, in our DFT code (160 atoms): 12 s on one H200."]}